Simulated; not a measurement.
{"formula": "AcRhRuO6", "space_group": "P312", "property": "Bader charges", "method": {"name": "r²SCAN, with Bader's analysis of the density", "program": "our DFT code", "known_error": "In our tests on over 100 crystals, our DFT code's and VASP's mean charges of an element differed by 0.01 e in the median, and by about 0.3 e at most, in perchlorates, where our DFT code's match a calculation with all the electrons."}, "notes": ["A Bader charge is not an oxidation state: in a salt it's usually smaller, and in an alloy it also counts how the atoms share the space.", "Our own script averages the atoms' charges, and gives any maximum of the density on a bond between two like atoms of a non-metal or metalloid to those atoms.", "Electrons between the atoms, as in an electride, count as an atom's unless the density has a maximum there.", "The values leave out spin–orbit coupling.", "The remaining notes are on the crystal's structure and ground state.", "Without a U, r²SCAN can turn an insulating oxide or halide with moments into a metal.", "The magnetic orders were compared without spin–orbit coupling, which is strong on Rh and Ru, and can change which is lowest.", "r²SCAN can give a metal moments that are too large, or that the real one lacks, and can choose the wrong order."], "caution": "The crystal's structure or ground state is in some doubt; see the notes after the results.", "structure": {"cell": {"a": 5.236, "c": 5.288}, "sites": [["Rh", "1a", 0, 0, 0], ["Ac", "1d", "1/3", "2/3", 0.5], ["Ru", "1e", "2/3", "1/3", 0], ["O", "6l", 0.3394, 0.0469, 0.7959]], "relaxed_in": "r²SCAN", "starting_structure": "a calculated one from the Alexandria database"}, "values": {"mean_charges_e": {"Rh": 1.63, "Ac": 2.42, "Ru": 2.12, "O": -1.03}, "mean_basin_volumes_Å3": {"Rh": 11.1, "Ac": 22.5, "Ru": 9.9, "O": 13.7}}, "ground_state": {"method": "r²SCAN", "program": "our DFT code", "energy_above_hull_meV_per_atom": 23, "magnetic_order": "ferrimagnetic", "kind_of_order_is_decided_in_this_method": false}, "notes_on_the_results": {"notes": ["The remaining notes are on the crystal's structure and ground state.", "The magnetic order is undecided, since the lowest states are too close to rank with confidence.", "A distortion to a lower symmetry strains the crystal by up to 1.2% and shifts atoms by up to 0.04 Å, which is averaged out in the structure that is given."]}, "run_times": {"this_property": ["Our DFT code, r²SCAN single point with Bader charges (9 atoms, 720 k-points, spin-polarised): 68 s on 16 vCPUs (Intel Xeon)."]}}